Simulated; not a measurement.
{"formula": "Bi3Ru3O11", "space_group": "Pn-3", "property": "pair of antisites", "of": {"defect": "Bi and Ru on each other's sites", "charge": 0}, "method": {"name": "r²SCAN supercell, relaxed in a fixed cell", "program": "dft", "known_error": "It wasn't checked against measurement; in our tests larger cells changed it by up to 0.52 eV, and may change it by more where the two atoms aren't neighbours or leave their sites."}, "notes": ["Those differ slightly, which adds to the error of any difference between the runs, and can by itself fail a check.", "Two nearby atoms of unlike elements, from among Bi and Ru, were exchanged in a ferrimagnetic supercell of 68 atoms that repeats every 9.3 Å, and all atoms were relaxed in the fixed cell.", "An element's sites are numbered in the order in which the structure lists them.", "The values leave out spin–orbit coupling.", "The remaining notes are on the crystal's structure and ground state.", "Without a U, r²SCAN can turn an insulating oxide or halide with moments into a metal.", "The magnetic orders were compared without spin–orbit coupling, which is strong on Ru, and can change which is lowest.", "r²SCAN can give a metal moments that are too large, or that the real one lacks, and can choose the wrong order."], "caution": "The crystal's structure or ground state is in some doubt; see the notes after the results.", "structure": {"origin_choice": 2, "cell": {"a": 9.312}, "sites": [["Bi", "4b", 0, 0, 0], ["Bi", "8e", 0.3837, 0.3837, 0.3837], ["Ru", "12g", 0.113, 0.75, 0.25], ["O", "8e", 0.1475, 0.1475, 0.1475], ["O", "12f", 0.59, 0.25, 0.25], ["O", "24h", 0.0364, 0.1002, 0.7561]], "relaxed_in": "r²SCAN", "starting_structure": "a measured one from the Crystallography Open Database"}, "values": {"energy_to_exchange_two_nearby_atoms_eV": 3.2}, "ground_state": {"method": "r²SCAN", "program": "dft", "energy_above_hull_meV_per_atom": 0, "magnetic_order": "ferrimagnetic", "kind_of_order_is_decided_in_this_method": false}, "notes_on_the_results": {"notes": ["The cheapest pair is Bi1–Ru (3.47 Å), whose exchange takes 3.20 eV.", "The mean distance to the atoms that were nearest to each site goes from 2.45 to 2.28 Å with Ru on Bi1's site (8 O, which end at 1.99 to 2.87 Å) and from 1.98 to 2.22 Å with Bi on Ru's site (6 O). Those atoms are each site's nearest before the swap, and needn't be so afterwards. The distances that shorten by 0.4 Å or more, to under 3.6 Å, are 2 O–Ru from 2.49 to 2.03 Å, 1 Bi–O from 3.67 to 2.89 Å, 1 Bi–O from 3.56 to 3.14 Å, 1 Bi–O from 3.72 to 3.19 Å, 1 O–Ru from 4.02 to 3.35 Å, 2 O–O from 3.00 to 2.46 Å and 8 more, which may include new bonds. One O atom moves by 0.7 Å.", "The exchanged atoms' moments: Ru −0.7 μB, against −0.5 on its own site. Each is counted in a sphere whose size follows the atom's shortest bond, so part of a change can come from that.", "Relaxed again without the swap, the supercell stays 0.09 eV above the undistorted crystal, so the swap is set against the undistorted one, with only 0.05 eV taken off for that. One Bi lies 5.9 Å away, about as far as the supercell reaches, yet its bond to one O, which is 5.0 Å from the defect, goes from 2.59 to 2.44 Å. So the distortion may be that of the defect and its copies together, and a lone one's may differ. A learned potential (PET-OMat) gave DFT its first guesses, and found no other low minimum by pushing the atoms around this pair, leaving aside any in which it goes back. Also relaxed: Bi1–Ru (3.45 Å), 0.02 eV higher; another Bi1–Ru (3.45 Å), 0.04 eV higher; Bi2–Ru (3.63 Å), 0.23 eV higher; another Bi2–Ru (3.63 Å), 0.27 eV higher; Bi2–Ru (3.61 Å), 0.39 eV higher; Bi1–Ru (4.88 Å), 0.50 eV higher; Bi2–Ru (3.65 Å), 1.03 eV higher; Bi2–Ru (4.43 Å), 1.11 eV higher. Part of that comparison is only on the relaxation's coarser k-points.", "The remaining notes are on the crystal's structure and ground state.", "One compound that might be among its lowest competing phases, Bi₁₅Ru₁₆O₅₅ (from the Materials Project, space group Cm, with 172 atoms in its primitive cell), went uncalculated, so the energy above the hull may be too low.", "The magnetic order is undecided, since the lowest states are too close to rank with confidence.", "In its magnetic order, a distortion shifts atoms by up to 0.03 Å, which is averaged out in the structure that is given."]}, "run_times": {"this_property": ["The learned potential PET-OMat, relaxations of a supercell with an antisite pair (68 atoms, 9 defect positions): 52 s on 16 vCPUs (Intel Xeon).", "r²SCAN relaxation in a fixed cell, 11 runs (68 atoms, 3×3×3 k-mesh, spin-polarised): from 4.4 min (6 steps) to 8.5 min (9 steps) on 16 vCPUs (AMD EPYC), summing to 70 min.", "r²SCAN single point, 11 runs (68 atoms, spin-polarised): from 33 s to 4.0 min (both of those: 3×3×3 k-mesh) on 16 vCPUs (AMD EPYC), summing to 30 min.", "r²SCAN single point, 4 runs (68 atoms, 196 k-points, spin-polarised): 10 to 20 min each on 32 vCPUs, summing to 53 min.", "r²SCAN relaxation in a fixed cell, 2 runs (68 atoms, 3×3×3 k-mesh, spin-polarised, 14 steps): 66 to 72 min each on 16 vCPUs (AMD EPYC).", "r²SCAN single point (68 atoms, 3×3×3 k-mesh, spin-polarised): 3.4 min on 32 vCPUs (AMD EPYC).", "Together these used 94 vCPU-hours.", "Its runs, timed or not, include those on the perfect crystal."]}}